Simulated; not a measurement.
{"formula": "V2MoMn3", "space_group": "P4/mmm", "property": "magnetic moments under pressure", "method": {"name": "r²SCAN, from cells of slightly less and more volume with the shape and atoms relaxed, at 0 K", "program": "dft", "known_error": "In our tests of r²SCAN on three strongly magnetic metals, the net moment's fall with pressure was within 12% of the measured one in two of them, but three times too small in YFe₂, and in 29 crystals whose d ln m/d ln V was 1 or more, another meta-GGA found no magnetic order in half, and typically differed by a factor of two in the rest."}, "notes": ["r²SCAN can give V, Cr or Mn moments that are too large, or that the real metal lacks, and may then make it far too soft. In one test, on ten metals in which a third or more of the atoms were of those elements and had at least 1 μB, three bulk moduli were 24 to 43% below the measured ones, and the rest within 18%.", "The remaining notes are on the crystal's structure and ground state.", "r²SCAN can give a metal moments that are too large, or that the real one lacks, and can choose the wrong order.", "r²SCAN's large moments on V made several metals' volumes over 5% too large in our tests."], "structure": {"cell": {"a": 2.971, "c": 9.171}, "sites": [["V", "2g", 0, 0, 0.3364], ["Mo", "1a", 0, 0, 0], ["Mn", "1d", 0.5, 0.5, 0.5], ["Mn", "2h", 0.5, 0.5, 0.1751]], "relaxed_in": "r²SCAN", "starting_structure": "a calculated one from the Alexandria database"}, "values": {"log_moment_slope_with_log_volume": 2.29, "hydrostatic_bulk_modulus_GPa": 100}, "ground_state": {"method": "r²SCAN", "program": "dft", "energy_above_hull_meV_per_atom": 88, "magnetic_order": "ferrimagnetic"}, "notes_on_the_results": {"notes": ["With 2% less and more volume (steps of 0.02 in ln V), and the shape and atoms relaxed, in the same magnetic order, the pressure changes by +2.13 and −1.89 GPa, which is a bulk modulus of 100 GPa. Each 1% of volume changes a by 0.40% and c by 0.21%.", "The integral of the spin density's size, which is 2.37 μB per atom, changes by −4.66% when squeezed and by +4.50% when stretched, so d ln m/d ln V is 2.29. The net moment changes by +0.016 and −0.030 μB per formula unit."]}, "run_times": {"this_property": ["r²SCAN relaxation in a fixed cell, 7 runs (6 atoms, 1,152 k-points, spin-polarised): from 7 s (1 step) to 16 s (4 steps) on 16 vCPUs, summing to 77 s."]}}